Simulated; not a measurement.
{"formula": "Sc8P3S4", "space_group": "C2/m", "property": "optical response and colour of a metal", "method": {"name": "r²SCAN", "program": "dft", "known_error": "In our tests on 21 metals, its reflectance near 633 nm missed the measured one by 4 percentage points in the median, but by 19 to 28 in copper, TiN and AuAl₂, and in an earlier test by 38 in VN."}, "notes": ["The spectrum is that of independent particles, without local fields or spin–orbit coupling. The free electrons' damping isn't calculated, but taken as 0.1 eV. The transitions between bands are smeared by 0.1 eV, and their lifetimes, which would smooth peaks and dips, are left out.", "A reflectance is a flat surface's at normal incidence, and the colour is that of its mirror reflection in daylight. They and ε are means over polarisations. The film is free-standing and has that mean ε, and the sunlight is AM1.5G. The sphere is far smaller than the wavelength, and a value for a range is a mean over photon energy. The dip is the lowest clear local minimum from 390 to 750 nm, and its place is only rough.", "The lowest plasmon is taken as the first energy at which ε₁ rises through zero with an ε₂ under 2, or under 5 if that zero is sharp. The strongest peak of energy loss can lie far higher. Over 8 eV ε₁ often grazes zero, so the plasmon can be many eV wide, and another zero could have counted. Its energy hasn't been tested against measurement."], "values": {"unscreened_plasma_energy_of_free_electrons_eV": 3.02, "least_unscreened_plasma_energy_over_polarisations_eV": 2.87, "polarisation_of_plasmon_and_onset": "in the direction in which the crystal conducts best", "lowest_plasmon_eV": 18.47, "interband_onset_eV": null, "reflectance_percent": {"450 nm": 27, "550 nm": 29, "633 nm": 34, "650 nm": 36}, "permittivity_at_633_nm": {"ε1": 0.14, "ε2": 6.1}, "dip_in_reflectance": {"wavelength_nm": 520, "reflectance_percent": 26}, "interband_ε2": {"0.5 eV": 49, "0.75 eV": 37, "1 eV": 23, "1.25 eV": 17, "1.5 eV": 10, "2 eV": 6.1, "3 eV": 6.8, "5 eV": 6.6}, "colour_CIELAB": {"L*": 61, "a*": 5, "b*": 3, "C*": 6}, "sunlight_absorbed_by_an_opaque_piece_percent": 51, "daylight_through_a_10_nm_film_percent": 56, "width_of_hyperbolic_range_eV": 0.0, "absorption_of_a_small_sphere_in_water_um2_per_um3": {"400 to 700 nm": 22, "700 to 1350 nm": 12}, "mean_interband_ε2_from_800_to_2500_nm": 26}, "structure": {"cell": {"a": 10.424, "b": 10.439, "c": 7.37, "beta": 134.87}, "sites": [["Sc", "4g", 0, 0.2464, 0], ["Sc", "4h", 0, 0.2528, 0.5], ["Sc", "4i", 0.2491, 0, 0.4965], ["Sc", "4i", 0.2511, 0, 0.0072], ["P", "2a", 0, 0, 0], ["P", "4f", 0.25, 0.25, 0.5], ["S", "2b", 0, 0.5, 0], ["S", "2d", 0, 0.5, 0.5], ["S", "4e", 0.25, 0.25, 0]], "relaxed_in": "r²SCAN", "starting_structure": "a calculated one from the Alexandria database"}, "ground_state": {"method": "r²SCAN", "program": "dft", "energy_above_hull_meV_per_atom": 16, "magnetic_order": "none"}, "notes_on_the_results": {"notes": ["The free electrons' plasma energy is 3.02 eV (3.2 at 28° from a, 3.0 along b and 2.9 at 17° from c). The plasmon is given for light polarised in the direction in which the crystal conducts best. That polarisation's ε₁ first rises through zero at 1.93 eV, but with an ε₂ of 5.5 that is too damped to count as a plasmon. The lowest zero that is sharp, or has little loss, is the plasmon at 18.47 eV.", "Up to 8 eV, the mean ε₂ of the transitions between bands has local peaks of 7.8 at 3.8 eV and 7.5 at 5.5 eV. For light polarised in the direction in which the crystal conducts best, the ε₂ of the transitions between bands is already over 1 at 0.3 eV, the lowest energy that is looked at, so no onset is given. A clear window, in which it stays under 1 just above the plasmon, is looked for only where the plasmon lies under 5 eV.", "At 633 nm, by axis, ε is −0.22 + 6.5i perpendicular to the ab plane, 0.16 + 6.2i along b and 0.47 + 5.6i along a. Depending on the polarisation, the reflectance runs from 31 to 36%, a contrast of 5 points.", "Between 0.5 and 5 eV, a small sphere of it in water absorbs with its most prominent peak at 1.80 eV, where its cross-section for each volume is 29 μm² per μm³ and ε is −2.1 + 5.8i. By 5 eV that cross-section has risen further, to 43. The sphere's plasmon needs ε₁ near −3.5 and a small ε₂.", "From 5.88 eV to 7.06 eV, ε₁ is negative for one polarisation and positive for another, and that is the widest of several such stretches. But to count as hyperbolic it has to be larger in size than ε₂ in both, and no such range is 0.05 eV wide. Within that stretch it comes nearest at 6.06 eV, where ε is −0.55 + 6.4i at 12° from a and 0.56 + 6.4i at 57° from c."]}, "run_times": {"this_property": ["r²SCAN single point with independent-particle optics (15 atoms, 6×6×6 k-mesh, 187 bands, k·p interpolation between the k-points): 61 s on 16 vCPUs (AMD EPYC)."]}}